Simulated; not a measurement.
{"formula": "ZrRhCu", "space_group": "Imm2", "property": "plasma frequency and Fermi velocity", "method": {"name": "r²SCAN", "program": "The DFT code and BoltzTraP2 26.3.1", "known_error": "In our tests on 28 metals, its plasma frequencies missed the measured ones by 13% in the median and were mostly too high, most of all in the magnets Fe and FeSn, at 1.7 and 2.6 times the measured."}, "notes": ["BoltzTraP2 interpolated the bands from 638 irreducible k-points. The sums over the Fermi surface are at 300 K, without spin–orbit coupling. The plasma frequency is Drude's, unscreened. All electrons are taken to have one mean free path λ, which isn't calculated. Correlations that make electrons heavier are left out."], "values": {"plasma_frequency_eV": 4.08, "rms_fermi_velocity_1e5_m_per_s": 5.15, "resistivity_times_mean_free_path_1e-16_ohm_m2": 16.0, "lowest_plasma_frequency_eV": 3.45, "highest_plasma_frequency_eV": 5.09, "resistivity_times_mean_free_path_along_best_axis_1e-16_ohm_m2": 9.93, "resistivity_times_mean_free_path_along_worst_axis_1e-16_ohm_m2": 24.7}, "structure": {"cell": {"a": 3.208, "b": 3.522, "c": 8.387}, "sites": [["Zr", "2a", 0, 0, 0], ["Rh", "2a", 0, 0, 0.337], ["Cu", "2a", 0, 0, 0.6729]], "relaxed_in": "r²SCAN", "starting_structure": "a calculated one from the Alexandria database"}, "ground_state": {"method": "r²SCAN", "program": "dft", "energy_above_hull_meV_per_atom": 67, "magnetic_order": "none"}, "notes_on_the_results": {"notes": ["The plasma frequency is 5.09 eV along b, 3.49 along c and 3.45 along a, with a root mean square of 4.08. On their own k-mesh, these sums have 0.38 states per eV and atom at the Fermi level.", "The resistivity times λ is 9.93 × 10⁻¹⁶ Ω m² along b, 21.7 along a and 24.7 along c, with a harmonic mean of 16.0.", "The remaining notes are on the crystal's structure and ground state.", "Another structure of this formula, one from Alexandria in space group Cmcm, lies 58 meV per atom below the crystal."]}, "run_times": {"this_property": ["r²SCAN single point with band energies, 3 runs (3 atoms, 864 k-points): from 15 s (bands at 258 k-points) to 31 s (bands at 638 k-points) on 4 vCPUs (Intel Xeon), summing to 62 s.", "BoltzTraP2, band interpolation and Boltzmann transport, 2 runs (3 atoms, 2 bands): 5 s (258 irreducible k-points) and 7 s (638 irreducible k-points) on 4 vCPUs (AMD EPYC).", "Together these used 4.9 vCPU-minutes."]}}